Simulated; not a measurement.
{"formula": "WO3", "space_group": "P4/ncc", "property": "lattice thermal conductivity", "of": {"temperature_K": 300}, "method": {"name": "harmonic phonons by finite displacements in r²SCAN", "program": "Our DFT code for the forces and phonopy 4.13 for the interpolation, with our own scripts for the force constants and sums", "known_error": "In our tests of r²SCAN, 11 of 136 crystals with a measured structure had an imaginary mode, and in 7 crystals whose lowest mode was at 20i to 73i cm⁻¹, VASP's lay within 9 cm⁻¹ of it."}, "notes": ["The values leave out spin–orbit coupling.", "The remaining notes are on the crystal's structure and ground state.", "The gap in r²SCAN is typically 20 to 30% too narrow, by our tests."], "caution": "Some of these results are doubtful; see the notes after them.", "structure": {"origin_choice": 2, "cell": {"a": 5.221, "c": 7.947}, "sites": [["W", "4c", 0.25, 0.25, 0.2141], ["O", "4c", 0.25, 0.25, 0.4953], ["O", "8f", 0.0441, 0.9559, 0.25]], "relaxed_in": "r²SCAN", "starting_structure": "a calculated one from the Materials Project"}, "values": {"conductivity_W_per_m_K": null}, "ground_state": {"method": "r²SCAN", "program": "our DFT code", "energy_above_hull_meV_per_atom": 5, "magnetic_order": "none"}, "notes_on_the_results": {"notes": ["No conductivity was calculated, since the Boltzmann equation needs every phonon to be real.", "There are imaginary modes at 4 of the 6 wavevectors that were calculated. The lowest calculated mode is 124i cm⁻¹ at Γ. It has 71% of its kinetic energy on O and 29% on W, and moves the atoms mostly perpendicular to c. O moves furthest. So the crystal would distort at 0 K, unless zero-point motion prevents it. Heat can make such a structure stable, which harmonic phonons can't show.", "The remaining notes are on the crystal's structure and ground state.", "The crystal lies 5 meV per atom above another structure of this formula, a measured one (COD 2106293) in space group P-1."]}, "run_times": {"this_property": ["Our DFT code, r²SCAN single point (16 atoms, 128 k-points): 14 s on 4 vCPUs (AMD EPYC).", "Our DFT code, r²SCAN single point, 32 runs: from 9 s (16 atoms, 128 k-points) to 34 s (32 atoms, 64 k-points) on 16 vCPUs, summing to 10 min.", "Our DFT code, r²SCAN DFPT permittivity and Born charges with their ground state (16 atoms, 64 k-points, 216-point k-mesh for the density and further k-points of its own for the field's response): 56 s on 16 vCPUs (AMD EPYC).", "phonopy, phonon spectrum and thermal properties from given force constants (16 atoms): 2 s on 4 vCPUs (AMD EPYC).", "phonopy, phonon density of states from given force constants (16 atoms): 2 s on 4 vCPUs (AMD EPYC).", "Together these used 3.0 vCPU-hours."]}}